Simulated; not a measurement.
{"series": "dissociative adsorption, as the face changes (reaction: HCl(g) → Cl* + H*; crystal: GaN; cover of the other sites: none)", "what_changes": "the face", "about": "These values are gathered from the members' own records, and the series may have further members that aren't given here. A pair of members is compared in the methods that have both. The methods disagree on it if two put it in opposite orders, each by more than any stated margin, and it's otherwise too close to tell if one is within that margin. Signs are counted likewise. A percentage is null where the mean size is within the margin. Agreement between methods doesn't show that they're right.", "quantities": [{"quantity": "the reaction energy, in eV", "methods_and_checks": ["Plane-wave PAW DFT on slabs in the DFT code, with no zero-point terms. A learned potential proposed the structures, r²SCAN+rVV10 converged them, and any other method is a single point on those. This sort of step missed our check against measurements. Against 3 measured activation energies of hydrides' and HCl's sticking on Si(001) and Ge(001), with zero-point terms added and the lowest of our mechanisms for each, r²SCAN+rVV10 was off by 0.33 eV on average (98% of their mean size), and too low in each. On the same structures the error was 0.26 eV (77%) in HSE06-D3(BJ), 0.21 eV (62%) in rev-vdW-DF2, 0.19 eV (57%) in RPBE. An apparent activation energy of sticking is only a rough measure of the saddle's energy from the gas. RPBE has no dispersion term, so can put a state that dispersion binds, as it does a large adsorbed molecule, far too high. The methods' agreement is therefore also counted without it."], "members": [{"member": "(000-1)-2×2 with metal adatoms, at an adatom and the nearest rest atom (bare Ga and bare N)", "r²SCAN+rVV10": -3.92, "HSE06-D3(BJ)": -4.13, "rev-vdW-DF2": -3.6, "RPBE": -3.42}, {"member": "(0001)-2×2 with metal adatoms, at an adatom and the nearest rest atom (bare Ga and bare Ga)", "note": "Its own record lists a doubt. In its lowest product a fragment is also bonded to a further atom of the surface, and other members may have missed such a form. Its reaction energy is for the product in which Cl goes to the Ga rest atom and H to the Ga adatom, and its other values are for a path on which Cl goes to the Ga adatom and H to the Ga rest atom.", "r²SCAN+rVV10": -2.48, "HSE06-D3(BJ)": -2.5, "rev-vdW-DF2": -2.22, "RPBE": -1.66}], "agreement": {"margin": 0.03, "all methods but RPBE": {"on_each_member's_sign": {"agree": 2, "disagree": 0}, "on_each_pair's_order": {"agree": 1, "disagree": 0}}, "all methods": {"on_each_member's_sign": {"agree": 2, "disagree": 0}, "on_each_pair's_order": {"agree": 1, "disagree": 0}}, "HSE06-D3(BJ) against r²SCAN+rVV10": {"on_each_member's_sign": {"agree": 2, "disagree": 0}, "on_each_pair's_order": {"agree": 1, "disagree": 0}, "mean_difference": -0.115, "mean_absolute_difference_as_percent_of_the_mean_size": 3.6, "mean_absolute_difference_in_changes_between_members_as_percent_of_their_mean_size": 13.2}, "rev-vdW-DF2 against r²SCAN+rVV10": {"on_each_member's_sign": {"agree": 2, "disagree": 0}, "on_each_pair's_order": {"agree": 1, "disagree": 0}, "mean_difference": 0.29, "mean_absolute_difference_as_percent_of_the_mean_size": 9.1, "mean_absolute_difference_in_changes_between_members_as_percent_of_their_mean_size": 4.2}, "RPBE against r²SCAN+rVV10": {"on_each_member's_sign": {"agree": 2, "disagree": 0}, "on_each_pair's_order": {"agree": 1, "disagree": 0}, "mean_difference": 0.66, "mean_absolute_difference_as_percent_of_the_mean_size": 20.6, "mean_absolute_difference_in_changes_between_members_as_percent_of_their_mean_size": 22.2}}}]}